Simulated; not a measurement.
{"formula": "SrPtSn2", "space_group": "P2_1/m", "property": "electric field gradients and quadrupole couplings", "method": {"name": "r²SCAN", "program": "dft", "known_error": "These runs use's own PAW data, which differ from the ground state's."}, "notes": ["The gradients are for atoms at rest. Vzz is the tensor's principal value of largest size. A coupling is the size of eQVzz/h, for the isotope's tabulated quadrupole moment Q (Stone, IAEA, INDC(NDS)-0833, 2021). A site's number counts its element's sites in the structure's order.", "Spin–orbit coupling is left out, which can move the gradients at and beside Pt and Sn. In our tests it moved some heavy elements' by next to nothing, and Bi's in Bi₂Se₃ by over half.", "We haven't compared a gradient at Pt with measurement, so the known error doesn't cover it."], "caution": "Some of these results are doubtful; see the notes after them.", "values": {"sites": {"Sr": {"Vzz_1e21_V_per_m2": 3.05, "asymmetry": 0.24, "isotope": "87Sr", "quadrupole_coupling_size_MHz": 22.5, "highest_NQR_line_MHz": 3.73}, "Pt": {"Vzz_1e21_V_per_m2": -6.51, "asymmetry": 0.37, "Vzz_axis": "towards a neighbouring Sn"}, "Sn1": {"Vzz_1e21_V_per_m2": 8.17, "asymmetry": 0.56}, "Sn2": {"Vzz_1e21_V_per_m2": -10.7, "asymmetry": 0.23}}}, "structure": {"cell": {"a": 4.688, "b": 4.62, "c": 9.971, "beta": 103.41}, "sites": [["Sr", "2e", 0.1127, 0.25, 0.221], ["Pt", "2e", 0.3207, 0.25, 0.6422], ["Sn", "2e", 0.4518, 0.25, 0.9135], ["Sn", "2e", 0.7505, 0.25, 0.4999]], "relaxed_in": "r²SCAN", "starting_structure": "a calculated one from the Open Quantum Materials Database"}, "ground_state": {"method": "r²SCAN", "program": "dft", "energy_above_hull_meV_per_atom": 0, "magnetic_order": "none"}, "notes_on_the_results": {"notes": ["At Pt, a coarser mesh of k-points changes the gradient by 7%.", "By Löwdin's projections in the DFT code, Pt's d orbitals hold 9.08 electrons, and dxy + dx²−y² − (dxz + dyz)/2 − dz² is −0.05, with z along the axis of Vzz. These counts move charge from anions to cations, so they compare only between sites with like neighbours, and to about 0.03 electron. A positive imbalance makes Vzz more positive, but uneven p orbitals, which aren't counted, often outweigh it.", "The gradient at Pt is what is left of large parts that cancel.", "At Sr, Sn1 and Sn2, a coarser mesh of k-points may change the gradient by up to a quarter, or by 0.04 × 10²¹ V/m² where it is small.", "The remaining notes are on the crystal's structure and ground state.", "The crystal's structure is within 0.1 Å of space group Cmcm."]}, "run_times": {"this_property": ["r²SCAN single point with electric field gradients (8 atoms, 1,890 k-points): 52 s on 16 vCPUs (Intel Xeon).", "r²SCAN single point with electric field gradients on a coarser k-mesh as a check (8 atoms, 880 k-points): 1.8 min on 4 vCPUs (Intel Xeon).", "r²SCAN single point (8 atoms, 420 k-points): 13 s on 16 vCPUs (AMD EPYC).", "Together these used 25 vCPU-minutes."]}}